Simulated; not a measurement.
{"formula": "ZnSb2O3Cl2", "space_group": "Pnma", "property": "band gap under pressure", "method": {"name": "r²SCAN+rVV10, from cells of slightly less and more volume with the shape and atoms relaxed, at 0 K", "program": "dft", "known_error": "In our tests of r²SCAN on nine mostly stiff crystals without moments, the gap's dE/d ln V was on average 1.0 eV from the measured one and its dE/dP 7 meV per GPa, though a soft crystal's error per GPa can be many times that."}, "notes": ["Its molecules, chains or layers are only weakly bound to one another, so the modulus, and any slope per GPa, is rough.", "The slopes leave out spin–orbit coupling, which can change them.", "The remaining notes are on the crystal's structure and ground state.", "The gap in r²SCAN+rVV10 is typically 20 to 30% too narrow, by our tests."], "caution": "Some of these results are doubtful; see the notes after them.", "structure": {"cell": {"a": 16.98, "b": 5.546, "c": 6.44}, "sites": [["Zn", "4c", 0.0902, 0.25, 0.0206], ["Sb", "4c", 0.2428, 0.25, 0.7542], ["Sb", "4c", 0.3854, 0.25, 0.1807], ["O", "4c", 0.2836, 0.25, 0.0373], ["O", "8d", 0.1591, 0.0167, 0.8542], ["Cl", "4c", 0.1222, 0.25, 0.3584], ["Cl", "4c", 0.4713, 0.25, 0.6328]], "relaxed_in": "r²SCAN+rVV10", "starting_structure": "a measured one from the Crystallography Open Database"}, "values": {"gap_slope_with_pressure_meV_per_GPa": -34.6, "gap_slope_with_log_volume_eV": 1.13, "least_direct_gap_slope_with_log_volume_eV": 1.06, "hydrostatic_bulk_modulus_GPa": 32.8}, "ground_state": {"method": "r²SCAN+rVV10", "program": "dft", "energy_above_hull_meV_per_atom": 0, "band_gap_eV": 4.24, "band_gap_with_spin_orbit_eV": 4.2, "magnetic_order": "none"}, "notes_on_the_results": {"notes": ["With 2% less and more volume (steps of 0.02 in ln V), and the shape and atoms relaxed, the pressure changes by +0.70 and −0.61 GPa, which is a bulk modulus of 32.8 GPa. Each 1% of volume changes a by 0.44%, b by 0.20% and c by 0.35%.", "The r²SCAN+rVV10 gap changes by −25 meV when squeezed and by +20 meV when stretched, so dE/d ln V is 1.13 eV and dE/dP is −34.6 meV per GPa.", "The least direct gap changes by −24 meV when squeezed and by +19 meV when stretched, so its dE/d ln V is 1.06 eV and its dE/dP is −32.4 meV per GPa.", "Its elastic constants didn't settle whether the structure is mechanically stable, and these results are for it with its symmetry kept."]}, "run_times": {"this_property": ["r²SCAN+rVV10 relaxation in a fixed cell, 8 runs (32 atoms, 72 k-points): from 28 s to 1.9 min (both of those: 5 steps) on 16 vCPUs, summing to 7.2 min.", "r²SCAN+rVV10 single point with band energies, 3 runs (32 atoms, 18 k-points): from 25 s (bands at 29 k-points) to 38 s (bands at 43 k-points) on 16 vCPUs (Intel Xeon), summing to 97 s.", "Together these used 2.3 vCPU-hours."]}}